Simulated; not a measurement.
{"formula": "Bi2MoSbO8", "space_group": "Cmmm", "property": "magnetic ordering temperature, exchange couplings and magnons", "method": {"name": "r²SCAN+U (U = 2.7 eV on Mo) fit to collinear orders' energies, with a classical Monte Carlo", "program": "The DFT code and UppASD 6.0.2", "known_error": "On oxides and fluorides with a U it was mostly too low, and came within a quarter of the measured ordering temperature for 7 of 9 in our first test but only 1 of 11 in a second, where it gave 0.1 to 2 times the measured one, and it was far too high for a ferromagnetic iodide."}, "notes": ["The couplings are from the energies of collinear orders, with the relaxed crystal held. 10 runs were made, in cells of up to 24 atoms. The k-meshes have 30 to 36 points.", "The Curie–Weiss temperature is much rougher than an ordering temperature, and can have the wrong sign where couplings compete.", "A coupling's neighbours are the number of such pairs that an atom of its first site has, on average.", "With the same couplings, quantum spins S would have mean-field and Curie–Weiss temperatures (S + 1)/S times as large as these classical ones.", "With a U the couplings and magnons may still be too strong. Classical spins order too low, which can hide that in the temperature.", "The values leave out spin–orbit coupling.", "The remaining notes are on the crystal's structure and ground state.", "The gap in r²SCAN+U may be too narrow, but a U on Mo or W can also open a gap in a crystal that is really a metal.", "r²SCAN+U can choose the wrong magnetic order, or give one to a crystal that really has none.", "A U can give moments to a compound with one d electron that really has none, as it does the metal SrVO₃, and VO₂, whose ions really pair."], "caution": "Some of these results are doubtful; see the notes after them.", "structure": {"cell": {"a": 7.128, "b": 7.236, "c": 6.557}, "sites": [["Bi", "4k", 0, 0, 0.2512], ["Mo", "2b", 0.5, 0, 0], ["Sb", "2c", 0.5, 0, 0.5], ["O", "4g", 0.2423, 0, 0], ["O", "4h", 0.2184, 0, 0.5], ["O", "8n", 0, 0.3266, 0.2569]], "relaxed_in": "r²SCAN+U (U = 2.7 eV on Mo)", "starting_structure": "a calculated one from the Alexandria database"}, "values": {"neel_temperature_K": 11, "mean_field_temperature_K": 27, "curie_weiss_temperature_K": -26, "model_keeps_the_order": true, "magnon_bandwidth_meV": 15, "fastest_magnon_speed_km_per_s": 13, "mean_spins_with_what_they_induce_μB": {"Mo": 1.0}, "chief_couplings": [{"pair": "Mo–Mo", "distance_Å": 5.08, "neighbours": 4, "spins": "opposed", "J_meV": -0.24}, {"pair": "Mo–Mo", "distance_Å": 6.56, "neighbours": 2, "spins": "opposed", "J_meV": -2.94}, {"pair": "Mo–Mo", "distance_Å": 7.13, "neighbours": 2, "spins": "parallel", "J_meV": -0.19}, {"pair": "Mo–Mo", "distance_Å": 8.29, "neighbours": 8, "spins": "parallel", "J_meV": 0.05}]}, "ground_state": {"method": "r²SCAN+U", "program": "dft", "energy_above_hull_meV_per_atom": 143, "magnetic_order": "antiferromagnetic"}, "notes_on_the_results": {"notes": ["They are fitted to E = −Σ J e·e over pairs of unit vectors, so a positive J favours parallel spins. There are 4 couplings, out to 8.3 Å, which take in those of longer bonds. The fit has no separate term for one bond within that reach, at 7.24 Å, so its coupling is either missing or taken in by others. The fit misses the energies by 0.12 meV per spin, where those energies span 6.9 meV per spin. So large a misfit could hide weak couplings that matter, so the results are rough.", "All of one atom's couplings add up to: Mo +6.87 meV. In such a sum each counts as positive where it favours this order. In the model, parallel spins lie 6.8 meV per spin above this order, with the structure held.", "This order isn't quite stable in the model, but cooling it in UppASD finds nothing that is lower by a thousandth of its energy.", "In one direction its order has next to no stiffness, since its layers or chains are hardly coupled or since couplings cancel, and a lone layer or chain of such spins never quite orders. So the Monte Carlo's figure is only an estimate: the temperature at which the order spreads across the finite sample that was simulated, or across one of its layers. Whether and where the real crystal orders would depend on its anisotropy and on quantum fluctuations, which are left out.", "The magnons are from linear spin-wave theory without anisotropy. The long waves' speed in the slowest direction couldn't be settled."]}, "run_times": {"this_property": ["r²SCAN+U single point, 10 runs (24 atoms, spin-polarised): from 18 s (32 k-points) to 30 s (30 k-points) on 4 vCPUs (AMD EPYC), summing to 3.9 min.", "UppASD, classical Heisenberg Monte Carlo temperature scan with the model's ground state and spin waves (2 spins and 16 couplings per cell, supercells of some thousands of spins): 22 s on 16 vCPUs (Intel Xeon).", "Together these used 22 vCPU-minutes."]}}